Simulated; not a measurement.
{"formula": "V2FeNi", "space_group": "P4/mmm", "property": "Bader charges", "method": {"name": "r²SCAN, with Bader's analysis of the density", "program": "our DFT code", "known_error": "In our tests on over 100 crystals, our DFT code's and VASP's mean charges of an element differed by 0.01 e in the median, and by about 0.3 e at most, in perchlorates, where our DFT code's match a calculation with all the electrons."}, "notes": ["A Bader charge is not an oxidation state: in a salt it's usually smaller, and in an alloy it also counts how the atoms share the space.", "Our own script averages the atoms' charges, and gives any maximum of the density on a bond between two like atoms of a non-metal or metalloid to those atoms.", "Electrons between the atoms, as in an electride, count as an atom's unless the density has a maximum there.", "The remaining notes are on the crystal's structure and ground state.", "r²SCAN puts the magnetic metals Cr, Fe and Co too low in energy beside many of their compounds, so one that has been made can seem unstable, most of all where that element is among its competing phases.", "r²SCAN can give a metal moments that are too large, or that the real one lacks, and can choose the wrong order."], "caution": "The crystal's structure or ground state is in some doubt; see the notes after the results.", "structure": {"cell": {"a": 4.065, "c": 3.017}, "sites": [["V", "2e", 0, 0.5, 0.5], ["Fe", "1a", 0, 0, 0], ["Ni", "1c", 0.5, 0.5, 0]], "relaxed_in": "r²SCAN", "starting_structure": "a calculated one from the Alexandria database"}, "values": {"mean_charges_e": {"V": 0.89, "Fe": -0.73, "Ni": -1.04}, "mean_basin_volumes_Å3": {"V": 10.5, "Fe": 14.3, "Ni": 14.6}}, "ground_state": {"method": "r²SCAN", "program": "our DFT code", "energy_above_hull_meV_per_atom": 119, "magnetic_order": "ferrimagnetic"}, "notes_on_the_results": {"notes": ["The remaining notes are on the crystal's structure and ground state.", "The crystal's relaxation moved far from the starting structure."]}, "run_times": {"this_property": ["Our DFT code, r²SCAN single point with Bader charges (4 atoms, 4,312 k-points, spin-polarised): 2.2 min on 4 vCPUs (Intel Xeon)."]}}